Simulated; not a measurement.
{"formula": "HfRhPdPt", "space_group": "Pmmm", "property": "Bader charges", "method": {"name": "r²SCAN, with Bader's analysis of the density", "program": "our DFT code", "known_error": "In our tests on over 100 crystals, our DFT code's and VASP's mean charges of an element differed by 0.01 e in the median, and by about 0.3 e at most, in perchlorates, where our DFT code's match a calculation with all the electrons."}, "notes": ["A Bader charge is not an oxidation state: in a salt it's usually smaller, and in an alloy it also counts how the atoms share the space.", "Our own script averages the atoms' charges, and gives any maximum of the density on a bond between two like atoms of a non-metal or metalloid to those atoms.", "Electrons between the atoms, as in an electride, count as an atom's unless the density has a maximum there.", "The values leave out spin–orbit coupling."], "structure": {"cell": {"a": 3.92, "b": 3.947, "c": 4.027}, "sites": [["Hf", "1a", 0, 0, 0], ["Rh", "1f", 0.5, 0.5, 0], ["Pd", "1g", 0, 0.5, 0.5], ["Pt", "1d", 0.5, 0, 0.5]], "relaxed_in": "r²SCAN", "starting_structure": "a calculated one from the Alexandria database"}, "values": {"mean_charges_e": {"Hf": 1.87, "Rh": -0.5, "Pd": -0.45, "Pt": -0.92}, "mean_basin_volumes_Å3": {"Hf": 11.8, "Rh": 16.2, "Pd": 15.7, "Pt": 18.6}}, "ground_state": {"method": "r²SCAN", "program": "our DFT code", "energy_above_hull_meV_per_atom": 19, "magnetic_order": "none"}, "run_times": {"this_property": ["Our DFT code, r²SCAN single point with Bader charges (4 atoms, 3,380 k-points): 33 s on 4 vCPUs (AMD EPYC)."]}}